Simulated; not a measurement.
{"material": "an amorphous solid of 25.0% Na₂O, 75.0% SiO₂ by moles", "nominal_atomic_percent": {"Na": 16.67, "O": 58.33, "Si": 25.0}, "how_its_cells_were_made": "The learned potential PET-MAD-S 1.6 cooled 6 melts of about 96 atoms (starting temperature 3500 to 4200 K) at 77 to 93 K/ps, with its pressure corrected to DFT's, to 45% of their starting temperature, and then to 300 K in a few ps. VASP, in r²SCAN+rVV10 without spin, then relaxed each glass's atoms and volume at 0 K. Springs kept the hot anions from pairing. So fast a quench leaves more disorder than a real glass has, and the composition may really crystallise or unmix.", "cell": "Number 1 of 6. One cell's values scatter about the glass's.", "atoms_in_the_cell": {"Na": 16, "O": 58, "Si": 25}, "structure": {"method": "A learned potential's quench, last relaxed in r²SCAN+rVV10 by our DFT code.", "cubic_cell_side_angstrom": 11.105, "positions_angstrom": {"Na": [[6.24, 9.53, 1.21], [10.3, 3.04, 8.89], [1.05, 3.25, 6.4], [7.48, 2.24, 3.48], [1.28, 9.03, 9.16], [7.46, 1.77, 9.82], [5.32, 6.57, 1.09], [8.49, 7.91, 9.81], [10.33, 0.03, 8.47], [3.03, 9.69, 6.32], [1.05, 7.33, 4.75], [3.75, 10.34, 10.23], [1.38, 0.16, 1.71], [8.9, 7.55, 2.02], [8.3, 4.54, 0.91], [9.51, 4.52, 5.4]], "O": [[8.33, 9.33, 0.65], [7.42, 0.65, 5.51], [1.44, 6.67, 7.27], [8.02, 8.46, 6.46], [3.68, 7.59, 8.42], [3.37, 7.58, 4.42], [5.09, 2.91, 2.69], [1.0, 9.48, 5.6], [6.75, 1.73, 0.93], [0.73, 1.58, 7.9], [10.13, 6.97, 6.35], [1.96, 7.95, 2.34], [9.19, 2.69, 10.94], [5.28, 5.91, 9.73], [10.7, 4.59, 7.36], [7.69, 4.25, 4.18], [5.63, 5.97, 4.36], [9.54, 2.06, 5.12], [2.03, 9.61, 0.25], [4.05, 1.45, 0.72], [3.84, 6.0, 6.34], [3.13, 2.35, 7.26], [10.91, 0.14, 3.87], [5.33, 0.3, 2.66], [0.75, 4.64, 2.09], [7.15, 6.0, 2.17], [0.49, 2.34, 0.83], [10.16, 0.25, 0.66], [4.89, 10.97, 5.23], [2.76, 10.86, 8.19], [9.5, 6.34, 0.19], [0.62, 5.14, 4.71], [4.72, 3.14, 5.29], [1.02, 7.14, 11.06], [0.68, 2.64, 3.88], [0.37, 4.68, 10.56], [4.68, 3.39, 10.15], [10.62, 6.68, 8.97], [2.63, 3.72, 0.52], [10.84, 8.97, 1.39], [8.22, 6.78, 4.44], [9.82, 10.83, 6.21], [6.39, 7.71, 8.32], [5.27, 4.0, 7.73], [9.8, 8.85, 4.51], [3.3, 1.46, 3.86], [2.83, 4.06, 3.63], [5.14, 8.49, 10.52], [5.41, 8.1, 5.9], [5.6, 1.51, 7.21], [6.23, 10.13, 7.3], [2.56, 1.81, 9.77], [9.6, 2.03, 2.49], [10.25, 9.48, 9.9], [8.69, 1.57, 7.73], [4.74, 8.3, 2.27], [3.13, 10.03, 3.47], [3.07, 5.04, 8.66]], "Si": [[10.47, 1.7, 3.83], [5.39, 1.63, 1.66], [3.38, 8.44, 3.0], [2.24, 1.25, 8.23], [8.87, 1.05, 6.26], [4.17, 0.1, 3.79], [3.44, 2.58, 10.82], [6.52, 8.57, 6.96], [4.62, 6.86, 5.19], [9.04, 7.74, 5.43], [6.06, 0.27, 6.29], [3.97, 2.96, 3.87], [5.09, 7.51, 9.32], [10.97, 6.12, 7.49], [2.96, 6.33, 7.65], [1.02, 3.87, 0.69], [4.64, 2.77, 6.86], [7.15, 5.66, 3.72], [10.76, 10.09, 5.07], [10.87, 6.23, 10.54], [9.81, 9.77, 0.31], [1.22, 8.45, 0.94], [4.59, 4.59, 9.08], [10.0, 1.83, 0.86], [1.19, 4.21, 3.6]]}}, "density": {"method": "The volume that VASP's r²SCAN+rVV10 gave after the learned potential's quench.", "known_error": "It was 4% from the measured density (root mean square) in 45 oxide glasses and dense films.", "g_per_cm3": 2.42}, "thermal_conductivity": {"method": "Calculated by the harmonic theory of Allen and Feldman, in r²SCAN+rVV10 without spin, by our plane-wave PAW DFT code. That relaxed the cell's atoms again at its volume, to 0.003 eV/Å, and found its force constants by perturbation theory, at 500 eV and Γ. They were interpolated to 4×4×4 wavevectors, with the long-ranged forces of the Born charges. A mode's diffusivity sums its couplings to the others by the heat flux, and we gave that sum's delta function a Gaussian's standard deviation of 1.3 meV, which is four spacings of the lower half of the modes. The modes have Bose–Einstein statistics, and the structure is frozen at every temperature. Anharmonicity, the long free paths of sound waves, any electrons' heat and a film's interfaces are left out.", "known_error": "It usually reads low, and it failed its check on films. For about 55 bulk oxide glasses at room temperature, it gave a median 0.8 of the measured value, and 0.65 to 1.1 for eight in ten. About a quarter of those were measured as diffusivities, which we multiplied by our own heat capacities. For 19 oxide and nitride films the median was 0.8 too, but that range was 0.5 to 1.6, and it predicted the changes between one laboratory's films no better than assuming none. In–Zn and In–Ga–Zn oxides read 0.45 to 0.75, and no oxide of Hf or Zr could be checked. Other temperatures are nearly unchecked, and the cold values can be much lower still, as Si₃N₄'s was at 100 K.", "at_300_k_w_per_m_k": 0.782, "along_x_y_and_z_at_300_k_w_per_m_k": [0.765, 0.791, 0.791], "by_temperature_w_per_m_k": {"100 K": 0.428, "150 K": 0.57, "200 K": 0.665, "250 K": 0.732, "300 K": 0.782, "400 K": 0.851, "500 K": 0.895, "600 K": 0.924}}, "dielectric_response": {"method": "Perturbation theory in r²SCAN+rVV10 by our DFT code, on a shifted 2×2×2 mesh, with the ions' part from the harmonic modes at Γ. One soft mode can dominate that part in a cell.", "known_error": "These weren't themselves checked against measurements. In 356 oxide cells both constants were a median 2% above those of a method in VASP, whose static constant erred by about 25% against measured oxides. That one was 1.6 to 1.8 times too high for five of nine films with much La or Zr, and only 0.4 to 0.6 of the four highest measured constants, those of Nb₂O₅, SrTa₂O₆, LaLuO₃ and a bismuth borate.", "electronic_dielectric_constant": 2.25, "static_dielectric_constant": 5.73, "mean_born_charges_e": {"Na": 1.06, "O": -1.6, "Si": 3.03}}, "run_times": ["r²SCAN+rVV10 relaxation, perturbation theory with a field and Allen–Feldman sums in our DFT code (99 atoms): 375 s on 16 vCPUs (AMD EPYC)."]}